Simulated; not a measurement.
{"formula": "CdPtGeO5", "space_group": "C2/c", "property": "relaxed structure and formation energy", "method": {"name": "r²SCAN", "program": "our DFT code", "known_error": "On oxides and halides in our tests, it missed measured formation enthalpies by 0.07 eV per atom and volumes by 1% on average. Its competing phases and elements may have used any of our builds. Put on one zero, their energies agreed within 0.13 meV per atom in nine of ten, but about one magnetic run in fifty ended in another state."}, "notes": ["A learned potential took the relaxation's first steps, and DFT finished it. No distortion of lower symmetry was looked for, except any that an order of spins or orbitals brings, so the crystal may be unstable against one.", "The values with spin–orbit coupling rest on a further run, with no atom moved. All the others leave it out. In our tests on six compounds, our DFT code and VASP differed by 0.01 eV per atom on average in the coupling's effect on the formation energy.", "The hull is built from a list of measured and predicted phases of these elements, in the same method. Most of those were relaxed by a learned potential and then loosely by DFT, which in a few left the potential's cell as it was.", "In our tests the cohesive energies of 22 transition metals missed by 0.4 eV per atom on average, and a compound carries its elements' errors in proportion.", "A label such as O1 counts that element's sites, in the structure's order.", "The formation energy is relative to hcp Cd, fcc Pt, diamond Ge and O₂ molecules.", "Our list of phases has no other structure of this formula, so none was compared.", "The gap of an oxide of Zn, Cd, In or tetravalent Sn in r²SCAN is often half the real one."], "values": {"formation_energy_eV_per_atom": -1.241, "energy_above_hull_meV_per_atom": 38, "cohesive_energy_eV_per_atom": 4.35, "band_gap_eV": 1.03, "gap_is_direct": false, "least_direct_gap_eV": 1.12, "density_g_per_cm3": 7.89, "volume_Å3_per_atom": 12.11, "magnetic_order": "none", "formation_energy_with_spin_orbit_eV_per_atom": -1.253, "band_gap_with_spin_orbit_eV": 1.1, "least_direct_gap_with_spin_orbit_eV": 1.19, "dimensions_of_bonding": 3, "is_polar": false, "nearest_neighbours_Å": {"Ge–O": 1.76, "Pt–O": 1.98, "Cd–O": 2.15}, "neighbours": {"Cd": "7 O (5 at 2.15 to 2.37 and 2 at 2.68 Å)", "Pt": "6 O (2 at 1.98 and 4 at 2.01 Å) [PtO₆ octahedron, angles 82 to 98°]", "Ge": "4 O (2 at 1.76 and 2 at 1.77 Å) [GeO₄ tetrahedron, angles 98 to 115°]", "O1": "2 Pt at 1.98 Å and 1 Cd at 2.15 Å", "O2": "1 Ge at 1.76 Å, 1 Pt at 2.01 Å (Ge–O–Pt 123°) and 2 Cd at 2.37 and 2.68 Å", "O3": "1 Ge at 1.77 Å, 1 Pt at 2.01 Å (Ge–O–Pt 133°) and 1 Cd at 2.36 Å"}, "shortest_distances_of_other_pairs_Å": {"Cd–Ge": 3.09, "Pt–Ge": 3.32, "Cd–Pt": 3.39, "Pt–Pt": 3.6, "Ge–Ge": 3.92}, "lowest_mixture_of_other_formulas": [{"formula": "Cd2Pt3O8", "space_group": "R-3m", "share_of_atoms": 0.542, "formation_energy_eV_per_atom": -0.889, "structure_is_by_analogy": true}, {"formula": "Cd2Ge3O8", "space_group": "C2/m", "share_of_atoms": 0.271, "formation_energy_eV_per_atom": -1.687, "structure_is_from": "Alexandria"}, {"formula": "GeO2", "space_group": "P4_2/mnm", "share_of_atoms": 0.188, "formation_energy_eV_per_atom": -1.818, "structure_is_from": "the Materials Project"}], "energy_above_that_mixture_meV_per_atom": 38}, "structure": {"cell": {"a": 6.69, "b": 8.858, "c": 7.206, "beta": 114.86}, "sites": [["Cd", "4e", 0, 0.3355, 0.25], ["Pt", "4a", 0, 0, 0], ["Ge", "4e", 0, 0.6848, 0.25], ["O", "4e", 0, 0.0933, 0.25], ["O", "8f", 0.1149, 0.2054, 0.6159], ["O", "8f", 0.1835, 0.4458, 0.9252]], "relaxed_in": "r²SCAN", "before_relaxation": {"source": "a calculated one from the Alexandria database", "space_group": "C2/c", "cell": {"a": 6.824, "b": 8.968, "c": 7.341, "beta": 115.17}, "sites": [["Cd", "4e", 0, 0.3343, 0.25], ["Pt", "4a", 0, 0, 0], ["Ge", "4e", 0, 0.6846, 0.25], ["O", "4e", 0, 0.0921, 0.25], ["O", "8f", 0.1123, 0.2065, 0.6141], ["O", "8f", 0.1838, 0.4479, 0.9217]]}}, "notes_on_the_results": {"notes": ["Through its 7 O, Cd shares edges with 2 Cd, 4 Pt and 1 Ge, and corners with 4 Ge. Through its 6 O, Pt shares edges with 4 Cd, and corners with 2 Pt (Pt–O–Pt 131°) and 4 Ge. Through its 4 O, Ge shares an edge with 1 Cd, and corners with 4 Cd and 4 Pt.", "No moments survive from a start with parallel spins.", "The band gap is indirect, from a point near k = (0, 0.48, 0) to the zone-boundary point k = (0, 1, 0). The least direct gap lies at the zone-boundary point k = (0, 1, 0). Here k is in the reciprocal axes of the conventional cell."]}, "run_times": {"relaxation_and_ground_state": ["The learned potential PET-MAD, first guess at the structure, which DFT may not use (16 atoms): 22 s on 4 vCPUs (AMD EPYC).", "Our DFT code, r²SCAN single point, 2 runs (16 atoms): 17 s (36 k-points) and 23 s (48 k-points, spin-polarised) on 4 vCPUs (Intel Xeon).", "Our DFT code, r²SCAN single point (16 atoms, 245 k-points): 9 s on 16 vCPUs (AMD EPYC).", "Our DFT code, r²SCAN relaxation (16 atoms, 48 k-points, 5 steps): 7 s on 16 vCPUs (Intel Xeon).", "Our DFT code, r²SCAN single point with band energies (16 atoms, 48 k-points, bands at 109 k-points): 10 s on 16 vCPUs (AMD EPYC).", "Our DFT code, r²SCAN single point with band energies (16 atoms, 48 k-points, bands at 25 k-points): 21 s on 4 vCPUs (Intel Xeon).", "Our DFT code, r²SCAN+SOC single point with band energies (16 atoms, 36 k-points, bands at 13 k-points): 7 s on 16 vCPUs (AMD EPYC).", "Together these used 14 vCPU-minutes."]}}